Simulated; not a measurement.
{"material": "amorphous Zr₀.₉Ta₀.₁O₂.₀₅ on Si", "family": "amorphous insulators on silicon, germanium and other cubic channels", "design": {"channel": "Si", "host": "Zr", "guest": "Ta", "share": 0.1, "nitrogen": 0}, "what": "one periodic stack of amorphous Zr₀.₉Ta₀.₁O₂.₀₅ and Si(001), with two interfaces", "formula": "Ta4Zr32O90Si88", "method": "A stack is periodic, with two abrupt interfaces on Si(001), and has no native oxide, interlayer, hydrogen or fixed charge. The insulator has just enough extra anions to take the electrons of the faces' cut bonds. The insulator was melted and quenched between the faces by the learned potential PET-MAD, with every mass set to 25 u, under restraints that keep the channel whole, its back bonds free of anions, the anions apart and the film unpolarised. Then r²SCAN relaxed it for up to about eight steps at one k-point, with the channel's inner planes held, and lined up the two sides by the potentials at their atoms. The insulator's edges are medians over 6 cells of the glass alone, which PET-MAD quenched and r²SCAN relaxed. They are from PBE0 with 1/ε∞ of exact exchange, in one snapshot of PET-MAD's zero-point and 300 K vibrations. The channel's edges are HSE06's at r²SCAN's lattice, with the valence edge raised as spin–orbit coupling raises r²SCAN's. The code is our DFT code, but for the channel's lattice and spin–orbit shift and the glass's ε∞, which are VASP's.", "check_against_measurements": {"summary": "This method failed its check, against internal photoemission from one group on 12 channels and photoemission from seven groups on silicon. Between channels, a change in the insulator's conduction edge over the channel's valence edge was 0.68 eV off (root mean square), where 0.5 was allowed and predicting no change gives 0.70. A change of insulator was 0.69 eV off for electrons, against 0.64, and 0.87 for holes, against 0.92. Without silica, both were about twice as far off as predicting no change. Against internal photoemission, the conduction edges of insulators other than silica lay 0.5 eV too low on silicon, on average, and 0.5 eV too high on germanium. Barriers for holes were 0.7 eV too high on average, and Al₂O₃'s and HfO₂'s on silicon 0.9 to 2.3 eV too high. Nine of the alloy channels weren't compared, SiGe among them. The channel's gap, which the barrier for electrons subtracts, is unchecked, as are the density, the permittivity and the bonds.", "properties": {}}, "caveats": ["The potential feels no long-range field, and it sets where the ions near the interface end up, and so the interface's dipole. Melting eight pairs again in r²SCAN moved their mean barriers by up to 0.7 eV, and the standard errors leave that out.", "A stack has a gap if r²SCAN gives it over 0.3 eV at its one k-point. The others are averaged in, and the mean is unsound if they are the majority.", "By our own rule, a cell is partly crystallised if its cations' strongest Bragg peak is over half a perfect crystal's. Glassy ones have 0.15 to 0.4 of it, and some lie between.", "The hybrid's gaps of these glasses can miss those of real films by about 2 eV either way. Silica's is 9.9 eV against a measured 8.9 (Afanas'ev and Stesmans, 2000)."], "why_null": "On silicon, melts by this potential put the conduction edges of Al₂O₃, AlN and ZrO₂ 0.9 to 1.7 eV below those from internal photoemission, so such melts' barriers are left null where the cations are mostly Al or mostly Zr.", "against_photoemission": "This very pair wasn't compared. In the check's ZrO₂ on Si, the insulator's conduction edge over the channel's valence edge is 0.57 eV below the median of 3 series of measurements (whose values span 1.0 eV), and the barrier for holes is 0.30 eV above the median of 3 series of measurements (whose values span 0.6 eV). This design may miss by another amount.", "this_stack": {"electron_barrier_ev": null, "hole_barrier_ev": null, "r2scan_gap_at_one_k_point_ev": 1.127}, "mean_of_all_stacks": {"electron_barrier_ev": null, "hole_barrier_ev": null, "percent_with_a_gap": 100.0}, "partly_crystallised": false, "strongest_bragg_peak_of_the_cations": 0.334, "mean_atom_of_the_channel_faces": {"bonds_to_insulator_anions": 2.0, "bonds_to_insulator_cations": 0.0, "bonds_along_the_face": 0.0, "share_with_under_four_bonds": 0.0}, "largest_force_left_ev_angstrom": 0.13, "quench_ps": 13.8, "structure_from_learned_potential": {"lattice_angstrom": [[10.88, 0.0, 0.0], [0.0, 10.88, 0.0], [0.0, 0.0, 30.214]], "sites_fractional": [["Si", 0.999, 0.0224, 0.4529], ["Si", 0.2044, 0.232, 0.4561], ["Si", 0.9854, 0.4787, 0.4484], ["Si", 0.2589, 0.783, 0.4559], ["Si", 0.4763, 0.9844, 0.4523], ["Si", 0.7673, 0.2798, 0.4531], ["Si", 0.5109, 0.5165, 0.4486], ["Si", 0.7121, 0.7258, 0.4487], ["Si", 0.1177, 0.368, 0.4028], ["Si", 0.3659, 0.1324, 0.4112], ["Si", 0.1141, 0.8793, 0.4084], ["Si", 0.3607, 0.628, 0.4095], ["Si", 0.6231, 0.3768, 0.4053], ["Si", 0.8645, 0.1298, 0.4067], ["Si", 0.6149, 0.8761, 0.405], ["Si", 0.871, 0.626, 0.4077], ["Si", 0.9936, 0.2449, 0.359], ["Si", 0.2474, 0.0021, 0.3628], ["Si", 0.9978, 0.7495, 0.362], ["Si", 0.2473, 0.4985, 0.3615], ["Si", 0.4958, 0.2478, 0.3625], ["Si", 0.7464, 0.9987, 0.3613], ["Si", 0.4917, 0.7464, 0.361], ["Si", 0.7505, 0.5001, 0.3604], ["Si", 0.125, 0.125, 0.3151], ["Si", 0.375, 0.375, 0.3151], ["Si", 0.125, 0.625, 0.3151], ["Si", 0.375, 0.875, 0.3151], ["Si", 0.625, 0.125, 0.3151], ["Si", 0.875, 0.375, 0.3151], ["Si", 0.625, 0.625, 0.3151], ["Si", 0.875, 0.875, 0.3151], ["Si", 0.0, 0.0, 0.2701], ["Si", 0.25, 0.25, 0.2701], ["Si", 0.0, 0.5, 0.2701], ["Si", 0.25, 0.75, 0.2701], ["Si", 0.5, 0.0, 0.2701], ["Si", 0.75, 0.25, 0.2701], ["Si", 0.5, 0.5, 0.2701], ["Si", 0.75, 0.75, 0.2701], ["Si", 0.125, 0.375, 0.225], ["Si", 0.375, 0.125, 0.225], ["Si", 0.125, 0.875, 0.225], ["Si", 0.375, 0.625, 0.225], ["Si", 0.625, 0.375, 0.225], ["Si", 0.875, 0.125, 0.225], ["Si", 0.625, 0.875, 0.225], ["Si", 0.875, 0.625, 0.225], ["Si", 0.0, 0.25, 0.18], ["Si", 0.25, 0.0, 0.18], ["Si", 0.0, 0.75, 0.18], ["Si", 0.25, 0.5, 0.18], ["Si", 0.5, 0.25, 0.18], ["Si", 0.75, 0.0, 0.18], ["Si", 0.5, 0.75, 0.18], ["Si", 0.75, 0.5, 0.18], ["Si", 0.125, 0.125, 0.135], ["Si", 0.375, 0.375, 0.135], ["Si", 0.125, 0.625, 0.135], ["Si", 0.375, 0.875, 0.135], ["Si", 0.625, 0.125, 0.135], ["Si", 0.875, 0.375, 0.135], ["Si", 0.625, 0.625, 0.135], ["Si", 0.875, 0.875, 0.135], ["Si", 0.0065, 0.9961, 0.0911], ["Si", 0.2582, 0.2431, 0.0904], ["Si", 0.0012, 0.4999, 0.089], ["Si", 0.2522, 0.7485, 0.0891], ["Si", 0.5067, 0.9969, 0.0869], ["Si", 0.7534, 0.2466, 0.0898], ["Si", 0.5002, 0.4983, 0.0919], ["Si", 0.7525, 0.7498, 0.0877], ["Si", 0.1285, 0.3669, 0.0482], ["Si", 0.3901, 0.1297, 0.0418], ["Si", 0.1324, 0.8774, 0.0439], ["Si", 0.3793, 0.6214, 0.0457], ["Si", 0.6261, 0.3752, 0.0479], ["Si", 0.8867, 0.1232, 0.0467], ["Si", 0.6336, 0.8759, 0.0386], ["Si", 0.8821, 0.6263, 0.0416], ["Si", 0.0333, 0.2232, 0.001], ["Si", 0.2461, 0.0198, 0.0004], ["Si", 0.9866, 0.7791, 0.998], ["Si", 0.2671, 0.4733, 0.0047], ["Si", 0.4901, 0.286, 0.9957], ["Si", 0.7876, 0.993, 0.9972], ["Si", 0.5309, 0.712, 0.0], ["Si", 0.7372, 0.5055, 0.0022], ["Zr", 0.2578, 0.2537, 0.6831], ["O", 0.8397, 0.955, 0.7658], ["Zr", 0.241, 0.587, 0.8159], ["O", 0.8922, 0.4983, 0.5501], ["Zr", 0.4547, 0.4072, 0.5556], ["O", 0.3054, 0.974, 0.954], ["O", 0.7628, 0.783, 0.6925], ["Ta", 0.0587, 0.9076, 0.6663], ["O", 0.1544, 0.4508, 0.8741], ["O", 0.9914, 0.0448, 0.6939], ["O", 0.9292, 0.9874, 0.4992], ["O", 0.2891, 0.5014, 0.762], ["O", 0.5524, 0.2715, 0.9468], ["Zr", 0.6355, 0.0591, 0.8396], ["O", 0.8883, 0.2126, 0.7686], ["Zr", 0.4548, 0.6906, 0.8904], ["Zr", 0.2358, 0.1481, 0.7863], ["O", 0.1495, 0.2685, 0.7358], ["Zr", 0.9065, 0.6474, 0.7005], ["O", 0.2314, 0.7736, 0.7896], ["O", 0.0907, 0.5498, 0.5942], ["O", 0.2993, 0.2264, 0.9001], ["O", 0.8596, 0.7099, 0.7717], ["O", 0.9801, 0.7915, 0.5544], ["O", 0.7605, 0.09, 0.9565], ["O", 0.7544, 0.7519, 0.593], ["O", 0.0646, 0.6344, 0.8094], ["O", 0.0971, 0.0071, 0.7856], ["O", 0.3492, 0.6554, 0.677], ["O", 0.6191, 0.6732, 0.8649], ["O", 0.4133, 0.8606, 0.8713], ["O", 0.5537, 0.7584, 0.6455], ["Zr", 0.4043, 0.8512, 0.795], ["O", 0.3138, 0.9863, 0.5611], ["Zr", 0.1137, 0.2733, 0.8913], ["O", 0.8107, 0.0773, 0.8535], ["O", 0.4239, 0.8619, 0.7295], ["O", 0.4143, 0.6683, 0.8179], ["Zr", 0.6742, 0.9149, 0.6407], ["O", 0.9482, 0.4242, 0.8015], ["Ta", 0.7128, 0.8393, 0.7507], ["O", 0.8795, 0.3787, 0.4664], ["O", 0.2234, 0.937, 0.6735], ["Zr", 0.0993, 0.4059, 0.5444], ["O", 0.7757, 0.2971, 0.6184], ["O", 0.4792, 0.2306, 0.572], ["O", 0.1353, 0.2103, 0.6382], ["O", 0.3231, 0.0094, 0.818], ["O", 0.1126, 0.1145, 0.4657], ["O", 0.5244, 0.0298, 0.5002], ["Zr", 0.5051, 0.2493, 0.7526], ["Zr", 0.8218, 0.8885, 0.5404], ["O", 0.0361, 0.9823, 0.6071], ["Zr", 0.6275, 0.6102, 0.6164], ["O", 0.1413, 0.124, 0.9889], ["O", 0.2603, 0.4394, 0.6681], ["O", 0.2441, 0.7657, 0.608], ["Ta", 0.1114, 0.5981, 0.9137], ["Zr", 0.4877, 0.0511, 0.565], ["O", 0.4626, 0.736, 0.9536], ["O", 0.3749, 0.3813, 0.9862], ["O", 0.1232, 0.0627, 0.8885], ["O", 0.244, 0.6713, 0.8844], ["Zr", 0.3869, 0.8406, 0.6671], ["Zr", 0.9264, 0.6444, 0.5903], ["O", 0.7217, 0.2493, 0.5036], ["O", 0.1847, 0.5098, 0.961], ["O", 0.7511, 0.7875, 0.4956], ["Zr", 0.8915, 0.5868, 0.8264], ["O", 0.9887, 0.2654, 0.9514], ["Zr", 0.3202, 0.0213, 0.8906], ["O", 0.9842, 0.7445, 0.6448], ["Zr", 0.9898, 0.371, 0.7382], ["Zr", 0.2649, 0.5733, 0.6193], ["O", 0.9725, 0.27, 0.5674], ["Zr", 0.8123, 0.0992, 0.7186], ["Zr", 0.7892, 0.3517, 0.5542], ["O", 0.4588, 0.4488, 0.4927], ["O", 0.0556, 0.7222, 0.9546], ["O", 0.2068, 0.7737, 0.5066], ["O", 0.6652, 0.267, 0.872], ["O", 0.0277, 0.8019, 0.7184], ["O", 0.8847, 0.8832, 0.9822], ["O", 0.6508, 0.1813, 0.7908], ["O", 0.9097, 0.2751, 0.6843], ["O", 0.5966, 0.9175, 0.7996], ["O", 0.435, 0.3222, 0.6944], ["Zr", 0.4664, 0.2949, 0.8803], ["O", 0.2098, 0.2987, 0.5038], ["O", 0.5972, 0.4889, 0.6689], ["Zr", 0.0504, 0.8173, 0.7839], ["O", 0.8147, 0.47, 0.7226], ["O", 0.4012, 0.2498, 0.8114], ["O", 0.9765, 0.8627, 0.8427], ["O", 0.3756, 0.8757, 0.461], ["O", 0.0699, 0.5116, 0.4912], ["O", 0.4951, 0.9802, 0.6327], ["Zr", 0.9937, 0.0407, 0.8409], ["Zr", 0.7801, 0.2583, 0.9282], ["O", 0.6736, 0.2494, 0.7074], ["O", 0.9098, 0.2828, 0.8769], ["O", 0.1093, 0.2247, 0.8279], ["O", 0.4592, 0.4769, 0.8664], ["O", 0.6588, 0.978, 0.7121], ["O", 0.9503, 0.5872, 0.8889], ["O", 0.0417, 0.5321, 0.7141], ["O", 0.7366, 0.4724, 0.8249], ["O", 0.527, 0.4344, 0.7625], ["O", 0.6145, 0.6952, 0.7661], ["Ta", 0.7407, 0.3828, 0.6746], ["O", 0.6375, 0.6105, 0.9868], ["Zr", 0.4058, 0.5018, 0.7106], ["Zr", 0.1742, 0.8712, 0.5613], ["Zr", 0.9594, 0.1701, 0.6267], ["O", 0.6396, 0.4632, 0.5686], ["O", 0.3522, 0.1411, 0.7324], ["O", 0.8156, 0.5538, 0.6418], ["O", 0.2731, 0.4268, 0.5729], ["Zr", 0.8063, 0.2943, 0.8212], ["O", 0.7779, 0.4155, 0.9615], ["Zr", 0.5776, 0.5636, 0.8114], ["O", 0.4459, 0.567, 0.5964], ["O", 0.6803, 0.9796, 0.5743], ["O", 0.614, 0.6192, 0.4637], ["O", 0.4949, 0.0948, 0.8809], ["O", 0.8039, 0.055, 0.6489]]}, "structure_after_r2scan": {"lattice_angstrom": [[10.88, 0.0, 0.0], [0.0, 10.88, 0.0], [0.0, 0.0, 30.214]], "sites_fractional": [["Si", 0.0051, 0.0175, 0.4514], ["Si", 0.2106, 0.2273, 0.4531], ["Si", 0.9886, 0.4725, 0.4482], ["Si", 0.2645, 0.7783, 0.4517], ["Si", 0.4807, 0.9793, 0.4496], ["Si", 0.7689, 0.2761, 0.451], ["Si", 0.5167, 0.517, 0.4476], ["Si", 0.7184, 0.7242, 0.4483], ["Si", 0.1204, 0.3656, 0.4021], ["Si", 0.3711, 0.1301, 0.4102], ["Si", 0.1173, 0.8763, 0.4069], ["Si", 0.3655, 0.624, 0.4082], ["Si", 0.6261, 0.3767, 0.4046], ["Si", 0.8667, 0.1252, 0.4068], ["Si", 0.6206, 0.8725, 0.4043], ["Si", 0.8759, 0.6236, 0.4085], ["Si", 0.9934, 0.2439, 0.3588], ["Si", 0.2488, 0.0021, 0.3619], ["Si", 0.9982, 0.7482, 0.3613], ["Si", 0.2479, 0.4975, 0.3607], ["Si", 0.4978, 0.2485, 0.3617], ["Si", 0.7476, 0.9979, 0.3605], ["Si", 0.4937, 0.746, 0.3603], ["Si", 0.7528, 0.501, 0.3602], ["Si", 0.125, 0.125, 0.3151], ["Si", 0.375, 0.375, 0.3151], ["Si", 0.125, 0.625, 0.3151], ["Si", 0.375, 0.875, 0.3151], ["Si", 0.625, 0.125, 0.3151], ["Si", 0.875, 0.375, 0.3151], ["Si", 0.625, 0.625, 0.3151], ["Si", 0.875, 0.875, 0.3151], ["Si", 0.0, 0.0, 0.2701], ["Si", 0.25, 0.25, 0.2701], ["Si", 0.0, 0.5, 0.2701], ["Si", 0.25, 0.75, 0.2701], ["Si", 0.5, 0.0, 0.2701], ["Si", 0.75, 0.25, 0.2701], ["Si", 0.5, 0.5, 0.2701], ["Si", 0.75, 0.75, 0.2701], ["Si", 0.125, 0.375, 0.225], ["Si", 0.375, 0.125, 0.225], ["Si", 0.125, 0.875, 0.225], ["Si", 0.375, 0.625, 0.225], ["Si", 0.625, 0.375, 0.225], ["Si", 0.875, 0.125, 0.225], ["Si", 0.625, 0.875, 0.225], ["Si", 0.875, 0.625, 0.225], ["Si", 0.0, 0.25, 0.18], ["Si", 0.25, 0.0, 0.18], ["Si", 0.0, 0.75, 0.18], ["Si", 0.25, 0.5, 0.18], ["Si", 0.5, 0.25, 0.18], ["Si", 0.75, 0.0, 0.18], ["Si", 0.5, 0.75, 0.18], ["Si", 0.75, 0.5, 0.18], ["Si", 0.125, 0.125, 0.135], ["Si", 0.375, 0.375, 0.135], ["Si", 0.125, 0.625, 0.135], ["Si", 0.375, 0.875, 0.135], ["Si", 0.625, 0.125, 0.135], ["Si", 0.875, 0.375, 0.135], ["Si", 0.625, 0.625, 0.135], ["Si", 0.875, 0.875, 0.135], ["Si", 0.0056, 0.9994, 0.09], ["Si", 0.2541, 0.2456, 0.09], ["Si", 0.0011, 0.5004, 0.0885], ["Si", 0.2508, 0.75, 0.0884], ["Si", 0.5043, 0.9976, 0.087], ["Si", 0.7525, 0.2478, 0.0903], ["Si", 0.4958, 0.5026, 0.0923], ["Si", 0.7515, 0.7505, 0.0879], ["Si", 0.1282, 0.3703, 0.0455], ["Si", 0.3818, 0.1272, 0.0417], ["Si", 0.1321, 0.8796, 0.0423], ["Si", 0.3773, 0.6238, 0.0437], ["Si", 0.6246, 0.3801, 0.0504], ["Si", 0.8849, 0.1288, 0.0452], ["Si", 0.6317, 0.8764, 0.0388], ["Si", 0.8792, 0.6262, 0.0417], ["Si", 0.0309, 0.2291, 0.9979], ["Si", 0.2399, 0.0226, 0.996], ["Si", 0.983, 0.7799, 0.9991], ["Si", 0.2695, 0.4743, 0.0017], ["Si", 0.4866, 0.2859, 0.0026], ["Si", 0.7859, 0.9918, 0.9981], ["Si", 0.5308, 0.7151, 0.9991], ["Si", 0.7325, 0.5072, 0.0027], ["Zr", 0.2497, 0.2524, 0.6784], ["O", 0.8316, 0.9377, 0.763], ["Zr", 0.2227, 0.6006, 0.8148], ["O", 0.8948, 0.4854, 0.5488], ["Zr", 0.4621, 0.3943, 0.553], ["O", 0.2939, 0.9847, 0.9472], ["O", 0.7538, 0.7574, 0.691], ["Ta", 0.0451, 0.8921, 0.6645], ["O", 0.1511, 0.4676, 0.8681], ["O", 0.9881, 0.0342, 0.6933], ["O", 0.9437, 0.9781, 0.4991], ["O", 0.2991, 0.5227, 0.7629], ["O", 0.5574, 0.2587, 0.9555], ["Zr", 0.6, 0.0341, 0.8398], ["O", 0.8687, 0.1941, 0.7747], ["Zr", 0.4571, 0.7265, 0.8876], ["Zr", 0.2175, 0.1467, 0.7781], ["O", 0.1367, 0.2664, 0.7297], ["Zr", 0.904, 0.63, 0.7001], ["O", 0.2096, 0.7804, 0.7878], ["O", 0.0987, 0.5361, 0.5906], ["O", 0.2832, 0.2419, 0.899], ["O", 0.8347, 0.7022, 0.7738], ["O", 0.9912, 0.7745, 0.5534], ["O", 0.7576, 0.0832, 0.9558], ["O", 0.7644, 0.7366, 0.592], ["O", 0.0409, 0.6424, 0.8107], ["O", 0.0745, 0.0108, 0.7834], ["O", 0.3575, 0.6462, 0.6727], ["O", 0.6117, 0.6773, 0.8612], ["O", 0.4497, 0.8992, 0.868], ["O", 0.5529, 0.7471, 0.6391], ["Zr", 0.3849, 0.8523, 0.7876], ["O", 0.317, 0.975, 0.5585], ["Zr", 0.102, 0.2866, 0.8817], ["O", 0.7711, 0.0659, 0.8515], ["O", 0.4046, 0.8574, 0.7233], ["O", 0.3996, 0.6825, 0.8209], ["Zr", 0.6732, 0.9003, 0.6384], ["O", 0.9214, 0.419, 0.8061], ["Ta", 0.6983, 0.817, 0.7484], ["O", 0.8813, 0.3732, 0.4655], ["O", 0.2102, 0.912, 0.6657], ["Zr", 0.1063, 0.3884, 0.5431], ["O", 0.7812, 0.2826, 0.6181], ["O", 0.4891, 0.2176, 0.5692], ["O", 0.1299, 0.199, 0.6341], ["O", 0.3112, 0.0086, 0.814], ["O", 0.1179, 0.1112, 0.463], ["O", 0.5301, 0.0215, 0.4979], ["Zr", 0.4867, 0.2378, 0.7504], ["Zr", 0.8369, 0.8805, 0.541], ["O", 0.0134, 0.9692, 0.6062], ["Zr", 0.6345, 0.5955, 0.6153], ["O", 0.1326, 0.1243, 0.9857], ["O", 0.2545, 0.4398, 0.668], ["O", 0.2612, 0.7498, 0.6016], ["Ta", 0.109, 0.6071, 0.913], ["Zr", 0.4934, 0.0392, 0.5622], ["O", 0.4665, 0.7501, 0.9524], ["O", 0.3787, 0.3819, 0.9814], ["O", 0.1128, 0.0837, 0.8783], ["O", 0.2354, 0.6913, 0.8835], ["Zr", 0.383, 0.8298, 0.6595], ["Zr", 0.9334, 0.6278, 0.5888], ["O", 0.7217, 0.2428, 0.5013], ["O", 0.1901, 0.513, 0.957], ["O", 0.7631, 0.7869, 0.4947], ["Zr", 0.8699, 0.5833, 0.8298], ["O", 0.9862, 0.2739, 0.948], ["Zr", 0.3017, 0.0491, 0.8853], ["O", 0.9921, 0.7216, 0.6449], ["Zr", 0.9769, 0.3578, 0.7449], ["Zr", 0.2729, 0.5597, 0.6161], ["O", 0.9728, 0.2562, 0.5655], ["Zr", 0.8078, 0.0816, 0.7179], ["Zr", 0.7946, 0.338, 0.5526], ["O", 0.4637, 0.4466, 0.4912], ["O", 0.0516, 0.7245, 0.9549], ["O", 0.2127, 0.7625, 0.5024], ["O", 0.6627, 0.2899, 0.8811], ["O", 0.0072, 0.7936, 0.7185], ["O", 0.8819, 0.8825, 0.9821], ["O", 0.6171, 0.1802, 0.7971], ["O", 0.9039, 0.2588, 0.6876], ["O", 0.5802, 0.9094, 0.7909], ["O", 0.4278, 0.3189, 0.6926], ["Zr", 0.4681, 0.3083, 0.897], ["O", 0.2197, 0.2899, 0.5018], ["O", 0.602, 0.4746, 0.6672], ["Zr", 0.0207, 0.8244, 0.7849], ["O", 0.8101, 0.4539, 0.7229], ["O", 0.3618, 0.2493, 0.7976], ["O", 0.9538, 0.8828, 0.8426], ["O", 0.3792, 0.8721, 0.459], ["O", 0.0739, 0.4988, 0.4916], ["O", 0.4964, 0.9683, 0.6295], ["Zr", 0.9618, 0.0611, 0.835], ["Zr", 0.7836, 0.2539, 0.9315], ["O", 0.6685, 0.2316, 0.707], ["O", 0.9015, 0.2498, 0.8722], ["O", 0.0968, 0.2463, 0.8174], ["O", 0.4556, 0.466, 0.8641], ["O", 0.656, 0.9586, 0.708], ["O", 0.9446, 0.5835, 0.8905], ["O", 0.0343, 0.5189, 0.7225], ["O", 0.7121, 0.4722, 0.8244], ["O", 0.5249, 0.4222, 0.7606], ["O", 0.5862, 0.682, 0.7608], ["Ta", 0.7402, 0.3632, 0.675], ["O", 0.6329, 0.6097, 0.9847], ["Zr", 0.4073, 0.4985, 0.7098], ["Zr", 0.1814, 0.8554, 0.5571], ["Zr", 0.9534, 0.1579, 0.6268], ["O", 0.6461, 0.4494, 0.568], ["O", 0.3323, 0.1282, 0.7234], ["O", 0.8237, 0.5362, 0.6416], ["O", 0.281, 0.4078, 0.5729], ["Zr", 0.7706, 0.2885, 0.8237], ["O", 0.7763, 0.4145, 0.9632], ["Zr", 0.5496, 0.5524, 0.8111], ["O", 0.4539, 0.5515, 0.5939], ["O", 0.6855, 0.9658, 0.5729], ["O", 0.6178, 0.6203, 0.4641], ["O", 0.4743, 0.1308, 0.8761], ["O", 0.8005, 0.0422, 0.6486]]}, "definitions": "The barrier for holes is the channel's valence edge less the insulator's, and that for electrons is the insulator's conduction edge less the channel's. By our own rule, the glass's valence edge passes over one filled level for every 20 anions, which in oxides usually puts it 0.2 to 0.7 eV under the highest, and with nitrogen can put it further. Its conduction edge passes over up to as many empty levels that are spread over fewer than ten atoms.", "run_times": ["r²SCAN and HSE06 on the channel's crystal in our DFT code (8 atoms): 26 s on 16 vCPUs (Intel Xeon).", "melt, quench and vibrations of the glass with PET-MAD, 6 runs (107 atoms): 2,308 to 2,404 s each on 4 vCPUs (AMD EPYC).", "r²SCAN relaxation of the glass in our DFT code, 6 runs (107 atoms): 113 to 614 s each on 16 vCPUs (AMD EPYC, Intel Xeon).", "levels of the glass in our DFT code, once with HSE06 and twice with dielectric-dependent PBE0, 6 runs (107 atoms): 336 to 632 s each on 16 vCPUs (AMD EPYC, Intel Xeon).", "melt and quench of the insulator on the channel with PET-MAD, 10 runs (214 atoms): 553 to 1,282 s each on 16 vCPUs (AMD EPYC, Intel Xeon).", "r²SCAN relaxation of the stack in our DFT code, 10 runs (214 atoms): 84 to 175 s each on 16 vCPUs (AMD EPYC, Intel Xeon)."]}